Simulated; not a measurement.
{"formula": "Ba3Ir4Sn16", "space_group": "I4/mmm", "property": "plasma frequency and Fermi velocity", "method": {"name": "r²SCAN", "program": "The DFT code and BoltzTraP2 26.3.1", "known_error": "In our tests on 28 metals, its plasma frequencies missed the measured ones by 13% in the median and were mostly too high, most of all in the magnets Fe and FeSn, at 1.7 and 2.6 times the measured."}, "notes": ["BoltzTraP2 interpolated the bands from 4350 irreducible k-points. The sums over the Fermi surface are at 300 K, without spin–orbit coupling. The plasma frequency is Drude's, unscreened. All electrons are taken to have one mean free path λ, which isn't calculated. Correlations that make electrons heavier are left out.", "The remaining notes are on the crystal's structure and ground state.", "r²SCAN puts grey tin, the reference for Sn, about 0.1 eV per atom too far below white tin, the metal (against the real difference in Mehl et al., arXiv:2010.07168). So a metal's formation energy can be about 0.1 eV too high for each Sn atom, as our fit to measured intermetallics also finds, with a wide scatter. That changes its energy above the hull only where elemental Sn is a competing phase."], "values": {"plasma_frequency_eV": 2.66, "rms_fermi_velocity_1e5_m_per_s": 3.81, "resistivity_times_mean_free_path_1e-16_ohm_m2": 29.0, "lowest_plasma_frequency_eV": 2.58, "highest_plasma_frequency_eV": 2.8, "resistivity_times_mean_free_path_along_best_axis_1e-16_ohm_m2": 25.3, "resistivity_times_mean_free_path_along_worst_axis_1e-16_ohm_m2": 31.3}, "structure": {"cell": {"a": 7.13, "c": 24.77}, "sites": [["Ba", "2a", 0, 0, 0], ["Ba", "4d", 0, 0.5, 0.25], ["Ir", "8g", 0, 0.5, 0.0891], ["Sn", "4e", 0, 0, 0.1971], ["Sn", "4e", 0, 0, 0.3084], ["Sn", "8j", 0.2131, 0.5, 0], ["Sn", "16m", 0.2443, 0.2443, 0.1249]], "relaxed_in": "r²SCAN", "starting_structure": "a guess, made by putting other elements into another crystal's structure, and relaxing or resizing it with learned potentials"}, "ground_state": {"method": "r²SCAN", "program": "dft", "energy_above_hull_meV_per_atom": 45, "magnetic_order": "none"}, "notes_on_the_results": {"notes": ["The plasma frequency is 2.58 eV in the ab plane and 2.80 along c, with a root mean square of 2.66. On their own k-mesh, these sums have 0.51 states per eV and atom at the Fermi level.", "The resistivity times λ is 31.3 × 10⁻¹⁶ Ω m² in the ab plane and 25.3 along c, with a harmonic mean of 29.0."]}, "run_times": {"this_property": ["r²SCAN single point with band energies, 18 runs (23 atoms, 72 k-points): from 21 s (bands at 20 k-points) to 5.7 min (bands at 625 k-points) on 16 vCPUs (Intel Xeon), summing to 60 min.", "BoltzTraP2, band interpolation and Boltzmann transport, 6 runs (23 atoms, 8 bands): from 2 s (20 irreducible k-points) to 18 s (1,624 irreducible k-points) on 4 vCPUs (Intel Xeon), summing to 32 s.", "BoltzTraP2, band interpolation and Boltzmann transport (23 atoms, 8 bands, 4,350 irreducible k-points): 87 s on 32 vCPUs (Intel Xeon).", "Together these used 17 vCPU-hours."]}}